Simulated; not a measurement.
{"material": "amorphous SiO₂/largely crystalline HfO₂ with an oxide layer of 50% Al and 50% Ta", "family": "dipole layers between amorphous silica and largely crystalline hafnia", "design": {"dopant": "Ta", "codopant": "Al", "share": 50}, "added_cations_1e14_per_cm2": {"Al": 3.63, "Ta": 3.63}, "method": "Learned potentials made this structure. NEP89 quenched the two films, and PET-MAD relaxed them, and then, with every mass set to 25 u, melted the middle of the stack at 5000 K, held it at 3200 K for 4.5 ps, cooled it to 1400 K in 9 ps and then to 100 K, and relaxed it. r²SCAN at 500 eV (PAW, Γ point, dipole correction) then relaxed it for up to 12 steps, towards 0.12 eV/Å. Atoms tagged 0 stayed where the potentials put them, and those tagged 2 moved as one body. The undoped stacks' and crystalline oxides' values were calculated beforehand in the DFT code, with the same PAW files. A threshold shift is the vacuum step of a blank, which is the same stack with a layer of HfO₂, less this stack's.", "check_against_measurements": "This method missed its check: for six elements, differences between mean shifts were 0.32 V off, where 0.25 was allowed and predicting no change gives 0.44. That supports a large change's direction, and not its size. The other quantities are unchecked. Measured with Al alone, in other stacks: +40 mV for each 10¹⁴/cm² (Suarez-Segovia et al., IEEE Electron Device Letters), and +0.12 V for 0.56 nm of its oxide (Zheng et al., IEEE Transactions on Electron Devices, 2022).", "limits": "There is no silicon channel, gate metal or fixed charge, and the layer was put at the interface by hand. The potentials have no explicit long-range electrostatics. PET-MAD's energies favour large dipoles more than r²SCAN's do, so it probably exaggerates differences between layers. The slab's free faces can set its gap. The melt's height is fixed by an assumed volume for each oxide, which the added thickness mostly repeats.", "note": "This is one small glass. Its step scatters from glass to glass by 0.6 to 1.2 V, depending on the layer, so only the mean of many is a prediction. A state's shares are as the DFT code divides it among the atoms, and another division would give other shares.", "zero_of_the_shifts": "The blank only adds HfO₂ to HfO₂, which should shift nothing, yet its vacuum step lies 0.26 ± 0.05 V from that of the stack with no layer, for an unknown cause. So the zero of these shifts is unsure by about that much, and those from the blank were mostly more negative than the measured ones.", "threshold_shift_of_all_cells_V": {"mean": 0.101, "standard_error": 0.066, "cells": 125, "mean_from_the_stack_with_no_layer": 0.368}, "r2SCAN": {"vacuum_step_hafnia_less_silica_eV": -2.026, "slab_gap_eV": 3.681, "highest_filled_state_shares": {"O": 0.95, "Si": 0.04, "Hf": 0.0, "Ta": 0.0, "Al": 0.01}, "lowest_empty_state_shares": {"O": 0.35, "Si": 0.0, "Hf": 0.19, "Ta": 0.45, "Al": 0.0}, "threshold_shift_V": 0.324, "largest_force_left_eV_per_angstrom": 0.111, "dopants": {"Al": {"effective_coordination_number": 3.84, "oxygen_bond_angstrom": 1.774, "share_of_its_oxygens_on_Si": 0.5, "share_of_its_oxygens_on_Hf": 0.44}, "Ta": {"effective_coordination_number": 4.85, "oxygen_bond_angstrom": 1.927, "share_of_its_oxygens_on_Si": 0.2, "share_of_its_oxygens_on_Hf": 0.7}}, "Si_O_Si_bridges": 41, "oxygens_on_one_Si": 14, "O_O_bonds": 0}, "structure_from_the_learned_potentials": {"cell_angstrom": [10.5, 10.5, 29.0], "elements": "O O O O O Si Si Si Si O Si Si O O O O O O O O Si Si O O Si Si O O O O Si O O Si Si O O Si O O Si Si Si Si O Si O O O O O O Si Si O O O Si O O O O O Si O O O O O Si O O Hf O Hf Hf Hf Hf O O O O O O O O O O O Hf O O O O O O O O O O O O O O Hf Hf Hf O O O O O Hf Hf Hf O O O O O Hf Hf Hf Hf Hf Hf O Hf O Hf Hf O O O O O Hf Hf O O Hf O O O O Ta O Ta O O O O Al Al Al O O O O O O O Ta O O Al Ta O", "tags": "011010011110010011100101011000111100001111111011100001110000000000111001221111211121211221222121121212211212212121211212122122221122111121222112111111111111111111111111", "positions_angstrom": [[1.5, 6.109, 8.584], [0.201, 1.08, 11.711], [8.856, 9.67, 11.997], [9.453, 1.032, 5.257], [8.366, 4.422, 13.636], [4.208, 8.184, 6.262], [9.647, 2.476, 6.052], [7.771, 5.439, 12.482], [1.25, 7.397, 11.412], [8.709, 6.736, 12.362], [7.767, 5.215, 9.431], [3.072, 6.487, 8.451], [7.533, 4.379, 7.954], [0.62, 4.155, 13.657], [8.498, 3.562, 5.639], [2.8, 2.696, 7.576], [2.026, 1.418, 9.743], [1.275, 3.45, 11.21], [6.358, 5.985, 13.121], [9.347, 2.106, 7.615], [7.524, 4.675, 6.367], [1.684, 4.406, 12.452], [7.769, 8.031, 7.696], [2.731, 1.578, 12.24], [6.704, 9.218, 7.726], [0.0, 6.599, 8.886], [7.328, 6.957, 15.41], [3.265, 4.152, 5.492], [8.193, 6.123, 5.983], [9.105, 8.671, 5.456], [1.523, 1.844, 11.204], [4.056, 10.198, 11.052], [9.116, 0.584, 9.762], [6.491, 1.323, 12.158], [9.963, 10.041, 5.769], [0.976, 9.902, 5.249], [5.645, 8.907, 6.541], [2.952, 1.328, 8.441], [6.338, 0.749, 10.624], [4.005, 1.736, 14.397], [5.937, 6.79, 14.486], [3.713, 8.862, 11.933], [9.167, 0.616, 11.393], [3.86, 2.485, 12.96], [1.66, 5.911, 11.901], [2.338, 2.895, 6.02], [5.346, 2.519, 12.289], [3.872, 6.58, 9.817], [6.723, 6.43, 9.518], [3.351, 7.867, 7.616], [0.69, 3.065, 5.888], [9.98, 10.101, 7.391], [4.397, 5.188, 6.13], [5.148, 10.463, 9.924], [5.811, 9.079, 9.19], [3.182, 3.988, 13.014], [5.934, 4.643, 5.927], [2.359, 10.478, 5.864], [3.961, 5.355, 7.699], [3.424, 9.337, 5.442], [2.252, 0.192, 7.496], [2.692, 1.472, 5.27], [4.458, 0.77, 8.705], [8.807, 7.499, 6.589], [10.143, 7.243, 7.452], [4.354, 6.725, 5.515], [0.155, 7.514, 10.222], [9.36, 5.534, 9.25], [7.667, 4.655, 11.011], [9.003, 0.622, 8.172], [7.481, 0.161, 7.743], [2.483, 8.308, 11.019], [4.004, 4.995, 23.322], [5.154, 3.244, 23.747], [8.43, 8.735, 19.705], [6.741, 3.231, 17.836], [0.365, 6.504, 18.417], [0.818, 10.319, 17.94], [10.404, 3.254, 23.751], [7.182, 8.449, 17.92], [4.205, 6.724, 19.982], [1.535, 3.177, 19.75], [2.712, 3.252, 23.698], [9.405, 6.942, 19.75], [5.475, 4.995, 21.933], [5.005, 2.851, 17.011], [0.006, 4.105, 16.34], [5.474, 8.497, 21.93], [10.401, 10.253, 23.746], [5.646, 6.873, 18.506], [7.959, 10.251, 23.696], [8.001, 8.501, 21.739], [5.475, 1.498, 21.928], [7.166, 3.417, 19.815], [2.71, 10.248, 23.693], [6.759, 9.953, 19.993], [1.755, 5.009, 17.942], [2.754, 1.504, 21.738], [5.004, 0.151, 16.329], [2.752, 8.502, 21.734], [4.735, 0.791, 19.112], [5.151, 10.247, 23.743], [5.149, 6.745, 23.746], [6.958, 5.298, 18.009], [1.555, 8.571, 14.616], [1.34, 10.253, 22.22], [3.044, 1.745, 19.688], [8.003, 4.999, 21.741], [10.4, 6.75, 23.747], [2.017, 6.858, 15.458], [7.958, 6.754, 23.696], [3.083, 9.064, 13.419], [6.593, 3.248, 22.221], [8.762, 1.092, 16.427], [1.343, 3.254, 22.222], [2.09, 10.28, 19.87], [4.179, 3.384, 19.719], [8.004, 1.503, 21.74], [6.848, 6.801, 20.118], [7.961, 3.251, 23.698], [3.09, 5.0, 19.575], [4.002, 8.496, 23.319], [9.252, 8.5, 23.324], [8.167, 5.188, 19.697], [6.589, 6.747, 22.222], [9.256, 5.0, 23.325], [2.708, 6.752, 23.689], [4.007, 1.497, 23.322], [1.65, 6.662, 20.107], [3.137, 5.355, 16.102], [6.591, 10.249, 22.221], [0.224, 8.502, 21.934], [7.194, 1.133, 17.822], [10.348, 1.735, 17.704], [9.668, 8.465, 14.593], [2.711, 3.406, 15.914], [9.256, 1.502, 23.325], [2.898, 8.348, 19.632], [0.226, 1.506, 21.934], [2.753, 4.997, 21.736], [1.338, 6.751, 22.218], [4.187, 5.612, 17.811], [4.562, 8.678, 18.381], [0.224, 5.001, 21.932], [9.85, 4.603, 18.831], [3.686, 1.825, 16.255], [7.507, 10.003, 15.61], [9.668, 3.619, 14.776], [9.668, 1.768, 14.748], [0.612, 8.111, 12.725], [4.815, 5.866, 15.214], [9.61, 7.113, 17.026], [5.392, 7.278, 10.188], [5.879, 9.974, 14.823], [0.464, 3.465, 18.025], [8.058, 3.076, 16.341], [8.094, 1.676, 12.066], [9.555, 9.792, 16.985], [6.16, 0.318, 13.348], [9.942, 9.853, 19.476], [1.525, 9.942, 15.999], [5.462, 8.323, 14.512], [5.898, 10.228, 18.244], [1.506, 8.271, 18.185], [2.495, 1.294, 17.716], [9.345, 8.256, 12.818], [8.507, 8.285, 16.084], [5.056, 7.993, 11.732]]}, "structure_after_r2SCAN": {"cell_angstrom": [10.5, 10.5, 29.0], "elements": "O O O O O Si Si Si Si O Si Si O O O O O O O O Si Si O O Si Si O O O O Si O O Si Si O O Si O O Si Si Si Si O Si O O O O O O Si Si O O O Si O O O O O Si O O O O O Si O O Hf O Hf Hf Hf Hf O O O O O O O O O O O Hf O O O O O O O O O O O O O O Hf Hf Hf O O O O O Hf Hf Hf O O O O O Hf Hf Hf Hf Hf Hf O Hf O Hf Hf O O O O O Hf Hf O O Hf O O O O Ta O Ta O O O O Al Al Al O O O O O O O Ta O O Al Ta O", "tags": "011010011110010011100101011000111100001111111011100001110000000000111001221111211121211221222121121212211212212121211212122122221122111121222112111111111111111111111111", "positions_angstrom": [[1.5, 6.109, 8.584], [0.254, 1.272, 11.694], [8.947, 9.838, 12.048], [9.453, 1.032, 5.257], [8.523, 4.594, 13.583], [4.208, 8.184, 6.262], [9.647, 2.476, 6.052], [7.936, 5.57, 12.402], [1.385, 7.577, 11.282], [8.886, 6.857, 12.243], [7.786, 5.245, 9.403], [3.072, 6.487, 8.451], [7.533, 4.379, 7.954], [0.78, 4.354, 13.517], [8.498, 3.562, 5.639], [2.8, 2.696, 7.576], [2.029, 1.427, 9.732], [1.386, 3.61, 11.074], [6.536, 6.163, 13.004], [9.347, 2.106, 7.615], [7.524, 4.675, 6.367], [1.821, 4.584, 12.296], [7.769, 8.031, 7.696], [2.797, 1.748, 12.169], [6.704, 9.218, 7.726], [0.022, 6.644, 8.881], [7.493, 7.138, 15.311], [3.265, 4.152, 5.492], [8.193, 6.123, 5.983], [9.105, 8.671, 5.456], [1.574, 1.997, 11.149], [4.257, 10.341, 11.143], [9.19, 0.59, 9.75], [6.592, 1.502, 11.996], [9.963, 10.041, 5.769], [0.976, 9.902, 5.249], [5.645, 8.907, 6.541], [2.952, 1.328, 8.441], [6.46, 0.862, 10.485], [4.196, 1.918, 14.221], [6.123, 6.998, 14.341], [3.818, 8.963, 11.885], [9.25, 0.75, 11.365], [3.976, 2.657, 12.79], [1.803, 6.094, 11.769], [2.338, 2.895, 6.02], [5.434, 2.685, 12.065], [3.859, 6.573, 9.826], [6.707, 6.43, 9.479], [3.351, 7.867, 7.616], [0.69, 3.065, 5.888], [9.98, 10.101, 7.391], [4.397, 5.188, 6.13], [5.236, 10.528, 9.9], [5.829, 9.102, 9.192], [3.326, 4.167, 12.84], [5.934, 4.643, 5.927], [2.359, 10.478, 5.864], [3.961, 5.355, 7.699], [3.424, 9.337, 5.442], [2.252, 0.192, 7.496], [2.692, 1.472, 5.27], [4.458, 0.77, 8.705], [8.807, 7.499, 6.589], [10.143, 7.243, 7.452], [4.354, 6.725, 5.515], [0.238, 7.649, 10.141], [9.372, 5.6, 9.257], [7.747, 4.721, 10.992], [9.003, 0.622, 8.172], [7.481, 0.161, 7.743], [2.595, 8.528, 10.889], [4.411, 5.171, 23.121], [5.561, 3.42, 23.546], [8.775, 8.874, 19.505], [6.991, 3.383, 17.708], [0.697, 6.677, 18.219], [1.097, 10.489, 17.785], [10.81, 3.429, 23.55], [7.449, 8.616, 17.746], [4.568, 6.886, 19.808], [1.903, 3.365, 19.603], [3.118, 3.427, 23.497], [9.775, 7.098, 19.587], [5.881, 5.171, 21.732], [5.319, 3.029, 16.742], [0.289, 4.308, 16.207], [5.88, 8.672, 21.73], [10.807, 10.428, 23.545], [5.957, 7.029, 18.322], [8.365, 10.427, 23.495], [8.407, 8.676, 21.538], [5.882, 1.674, 21.727], [7.503, 3.585, 19.672], [3.116, 10.424, 23.492], [7.122, 10.124, 19.796], [2.069, 5.158, 17.78], [3.16, 1.679, 21.537], [5.274, 0.327, 16.19], [3.158, 8.678, 21.533], [5.053, 0.926, 18.972], [5.558, 10.423, 23.542], [5.555, 6.921, 23.545], [7.243, 5.436, 17.85], [1.664, 8.685, 14.526], [1.746, 10.429, 22.019], [3.378, 1.91, 19.492], [8.409, 5.175, 21.54], [10.806, 6.925, 23.546], [2.119, 7.0, 15.439], [8.364, 6.93, 23.496], [3.209, 9.127, 13.372], [6.999, 3.423, 22.02], [9.036, 1.259, 16.276], [1.749, 3.43, 22.022], [2.418, 10.445, 19.706], [4.544, 3.541, 19.432], [8.41, 1.678, 21.539], [7.216, 6.991, 19.916], [8.368, 3.427, 23.497], [3.441, 5.162, 19.378], [4.408, 8.672, 23.118], [9.659, 8.676, 23.123], [8.502, 5.356, 19.499], [6.995, 6.923, 22.021], [9.662, 5.175, 23.124], [3.114, 6.928, 23.488], [4.414, 1.673, 23.121], [2.014, 6.821, 19.899], [3.339, 5.524, 15.953], [6.997, 10.424, 22.02], [0.63, 8.678, 21.733], [7.475, 1.319, 17.665], [10.641, 1.908, 17.543], [9.882, 8.566, 14.489], [2.953, 3.566, 15.785], [9.662, 1.678, 23.124], [3.232, 8.52, 19.433], [0.632, 1.682, 21.734], [3.16, 5.173, 21.535], [1.744, 6.927, 22.017], [4.468, 5.807, 17.614], [4.874, 8.843, 18.198], [0.63, 5.177, 21.731], [10.192, 4.762, 18.688], [3.956, 1.998, 16.073], [7.762, 10.187, 15.461], [9.866, 3.809, 14.69], [9.92, 1.96, 14.611], [0.763, 8.284, 12.6], [4.965, 6.101, 15.027], [9.826, 7.3, 16.934], [5.388, 7.274, 10.154], [6.13, 10.173, 14.688], [0.768, 3.627, 17.854], [8.339, 3.257, 16.224], [8.185, 1.867, 11.933], [9.786, 9.958, 16.874], [6.31, 0.554, 13.237], [10.272, 10.014, 19.345], [1.71, 10.11, 15.844], [5.702, 8.542, 14.334], [6.212, 10.386, 18.073], [1.814, 8.45, 18.018], [2.787, 1.449, 17.554], [9.506, 8.378, 12.718], [8.712, 8.445, 15.974], [5.095, 8.016, 11.68]]}, "run_times": ["melt and quench of 2 cells with the learned potential PET-MAD, 64 runs (168 atoms): 2,241 to 5,120 s each on 4 vCPUs (AMD EPYC, Intel Xeon).", "r²SCAN relaxation, 128 runs (168 atoms): 85 to 1,260 s each on 16 vCPUs (AMD EPYC, Intel Xeon).", "HSE06 single point, 3 runs (168 atoms): 426 to 1,190 s each on 16 vCPUs (AMD EPYC, Intel Xeon)."]}